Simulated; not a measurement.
{"subject": "a clean grain boundary", "material": "W (bcc)", "boundary": "Σ67 (776)[1-10] symmetric tilt boundary", "method": "Plane-wave PAW DFT in our DFT code, at 0 K, without vibrations or spin–orbit coupling. The cell is a periodic bicrystal of 92 atoms, with two equivalent boundaries about 13 Å apart. r²SCAN relaxed its atoms (to 0.01 eV/Å, from a shaken start in place of the program's test for saddles) and its third vector, with the other two held at r²SCAN's bulk lattice. The boundary's energy is the bicrystal's excess over the perfect crystal, on the same k-points in the plane. The work of separation is the energy to part one boundary into two faces in the same repeat, so it has no plastic work and no larger reconstruction. The faces are as the cut leaves them, and may keep part of the boundary. r²SCAN relaxed the faces on a coarser mesh, and their energy is on the bicrystal's. The values in PBEsol and RPBE are single points on r²SCAN's structures, scaled evenly to each method's own bulk volume. The bicrystal's mesh has 60 k-points, a Gaussian smearing of 0.15 eV is extrapolated to none, and the smooth cutoff's middle is 450 eV in r²SCAN, 450 eV in PBEsol and 450 eV in RPBE. The search for lower electronic states was on for these energies.", "search": "Potentials only proposed the structures. 1,716 trials, many with annealing, varied the grains' slide and the boundary's number of atoms, in repeats of up to 2 coincidence cells. Most ran on the learned potential NEP89, and the learned potential PET-MAD ranked the best. The first two searches, which were independent, ended on the same energy. r²SCAN relaxed 4 candidates, and this is the lowest that ended soundly, or the simplest within 0.003 J/m² plus 0.7% of it. The cut is the weakest that the potential found among 73 flat and wavy ones, with the two weakest compared in r²SCAN.", "lab_check": "This sort missed its lab check, of clean boundaries in metals. The median of three of our higher-energy boundaries stood for a polycrystal. The energies were measured hot, and ours are at 0 K. Works of separation are unchecked.", "our_tests": "These are of samples from all our crystals. Of 62 boundaries searched again, about three times as long and from other seeds, 4 fell by 3 to 5% in energy and no other by over 1%. In 30, grains 1.7 times as thick changed the energy by 1.3% on average (at most 6.5%), and the excess volume by 0.03 Å (10% of its mean). Relaxing 13 again, with no symmetry and the program's own tolerances and test for saddles, left 12 within 0.5%, while one grain of the other transformed. On six, VASP's r²SCAN was within 3% of our DFT code's in the work of separation, and in the energy within 4%, or 0.003 J/m² for a twin of 0.02.", "geometry": {"relation": "The upper grain is the lower one turned by 180° about the boundary's normal.", "disorientation_deg": 60.5, "lower_grain's_directions": {"x": "[1-10]", "y": "[33-7]"}, "r²SCAN_lattice_constants_A": [3.169, 3.169, 3.169], "in_series": ["symmetric tilt about [1-10], at 117.6° (the tilt angle, which is 0° on (001))"]}, "boundary_energy_J_m2": {"r²SCAN": 2.722, "PBEsol": 2.596, "RPBE": 2.41}, "work_of_separation_J_m2": {"r²SCAN": 5.06, "PBEsol": 5.28, "RPBE": 4.4}, "agreement": "The methods agree on the sign of the boundary's energy, and span 11% of r²SCAN's value. The methods agree on the sign of the work of separation, and span 17% of r²SCAN's value.", "r²SCAN_plain_faces": {"about": "r²SCAN relaxed the perfect crystal's slab, 14 Å thick or more and in its smallest repeat, at the flat cut on this plane that the potential found weakest. Where the grains' planes differ, it's the mean of their two slabs. The work to those faces is the work of that cleaving less the boundary's energy.", "work_of_cleaving_the_perfect_crystal_J_m2": 7.8, "work_of_separation_to_those_faces_J_m2": 5.07}, "r²SCAN_form": {"about": "A bond joins atoms within 3.83 Å. An atom is disturbed if its nearest shells, of twelve or more atoms, lie, as a root mean square, over a tenth of the shortest bond from their places in either grain. A hole's radius is the distance from its middle to the nearest nucleus. Counts are for one boundary.", "excess_volume_A3_per_A2": 0.33, "repeat_in_coincidence_cells": 1, "repeat's_area_A2": 58.1, "the_boundary's_plane_is": "no mirror or glide plane", "disturbed_atoms_per_nm2": 27.5, "net_bonds_missing_per_nm2": 17.2, "bonds_cut_in_separation_per_nm2": 51.6, "shortest_distances_A": {"bicrystal": {"W–W": 2.43}, "bulk": {"W–W": 2.74}}, "roomiest_hole's_radius_A": {"bicrystal": 2.21, "bulk": 1.77}}, "r²SCAN_sites": {"about": "The 10 most disturbed of the boundary's unlike sites, and then the bulk's.", "columns": ["element", "height_over_the_boundary_A", "in_each_repeat", "bonds", "shortest_bond_A", "mean_bond_A", "voronoi_volume_A3", "bader_charge_e"], "rows": [["W", 0.64, 2, 12, 2.62, 2.89, 16.7, -0.12], ["W", 0.53, 2, 11, 2.43, 2.8, 15.6, -0.23], ["W", 0.67, 2, 14, 2.79, 3.04, 18.8, 0.2], ["W", 1.89, 2, 12, 2.43, 2.89, 15.7, -0.18], ["W", 1.97, 2, 12, 2.62, 2.86, 16.1, -0.13], ["W", 0.97, 2, 15, 2.72, 3.09, 18.4, 0.12], ["W", 1.34, 2, 13, 2.67, 2.97, 17.5, 0.01], ["W", 2.75, 2, 13, 2.67, 2.95, 17.3, 0.04], ["W", 2.49, 2, 14, 2.69, 2.98, 16.8, 0.05], ["W", 2.21, 2, 14, 2.74, 2.93, 16.3, 0.09], ["W", "bulk", null, 14, 2.74, 2.93, 15.9, 0.0]]}, "r²SCAN_other_forms": [{"repeat_in_coincidence_cells": 1, "boundary_energy_J_m2": 2.817, "excess_volume_A3_per_A2": 0.33}, {"repeat_in_coincidence_cells": 1, "boundary_energy_J_m2": 2.824, "excess_volume_A3_per_A2": 0.33}], "r²SCAN_structure": {"about": "The relaxed bicrystal, in Cartesian Å. One boundary lies at z = 12.93, and the other at about 0.", "cell": [[4.482, 0.0, 0.0], [0.0, 12.97, 0.0], [0.0, 0.0, 25.854]], "atoms": ["W 2.18 0.46 0.53", "W 4.44 4.29 0.64", "W 2.24 8.22 0.67", "W 4.43 11.94 0.97", "W 2.19 3.01 1.34", "W 4.41 6.83 1.89", "W 2.18 10.68 1.97", "W 4.42 1.61 2.21", "W 2.18 5.46 2.49", "W 4.42 9.35 2.75", "W 2.18 0.24 3.06", "W 4.42 4.11 3.32", "W 2.17 7.99 3.58", "W 4.42 11.84 3.84", "W 2.18 2.77 4.12", "W 4.42 6.63 4.46", "W 2.18 10.50 4.68", "W 4.42 1.40 4.93", "W 2.18 5.27 5.24", "W 4.42 9.15 5.50", "W 2.18 0.05 5.77", "W 4.42 3.92 6.06", "W 2.18 7.80 6.33", "W 4.42 11.66 6.59", "W 2.18 2.57 6.87", "W 4.42 6.43 7.16", "W 2.18 10.30 7.43", "W 4.42 1.22 7.69", "W 2.18 5.09 7.99", "W 4.42 8.95 8.25", "W 2.18 12.82 8.46", "W 4.42 3.71 8.80", "W 2.18 7.61 9.08", "W 4.41 11.46 9.35", "W 2.18 2.38 9.61", "W 4.42 6.24 9.86", "W 2.18 10.11 10.17", "W 4.42 1.03 10.43", "W 2.18 4.88 10.72", "W 4.42 8.78 10.95", "W 2.17 12.63 11.04", "W 4.44 3.48 11.58", "W 2.19 7.51 11.96", "W 4.48 11.24 12.26", "W 2.20 2.20 12.29", "W 4.42 6.03 12.39", "W 2.30 12.51 13.46", "W 0.04 8.68 13.57", "W 2.25 4.75 13.59", "W 0.05 1.03 13.90", "W 2.29 9.96 14.27", "W 0.07 6.14 14.82", "W 2.30 2.29 14.90", "W 0.06 11.36 15.13", "W 2.31 7.51 15.42", "W 0.06 3.62 15.68", "W 2.30 12.73 15.99", "W 0.06 8.86 16.25", "W 2.31 4.98 16.51", "W 0.06 1.13 16.77", "W 2.30 10.20 17.05", "W 0.06 6.34 17.39", "W 2.30 2.47 17.60", "W 0.06 11.57 17.86", "W 2.30 7.70 18.17", "W 0.06 3.82 18.43", "W 2.30 12.92 18.69", "W 0.06 9.05 18.99", "W 2.30 5.17 19.26", "W 0.06 1.31 19.52", "W 2.30 10.40 19.79", "W 0.06 6.54 20.09", "W 2.30 2.67 20.35", "W 0.06 11.75 20.62", "W 2.30 7.88 20.92", "W 0.06 4.02 21.18", "W 2.30 0.15 21.39", "W 0.06 9.25 21.73", "W 2.30 5.36 22.01", "W 0.07 1.51 22.27", "W 2.30 10.59 22.53", "W 0.06 6.72 22.79", "W 2.30 2.86 23.10", "W 0.06 11.94 23.36", "W 2.30 8.09 23.65", "W 0.06 4.19 23.88", "W 2.31 0.34 23.96", "W 0.05 9.49 24.51", "W 2.29 5.46 24.88", "W 0.00 1.73 25.19", "W 2.28 10.77 25.21", "W 0.06 6.94 25.32"]}, "run_times": ["search for the boundary's low forms, on the learned potential NEP89 (in LAMMPS) and the learned potential PET-MAD, 2 runs: 373 to 378 s each on 16 vCPUs (AMD EPYC, Intel Xeon).", "r²SCAN relaxation of the bulk, in our DFT code (1 atoms): 18 s on 16 vCPUs (AMD EPYC).", "r²SCAN relaxation of one form of the boundary, with single points of it and of the perfect crystal, in our DFT code, 3 runs (92 to 94 atoms): 270 to 671 s each on 16 vCPUs (AMD EPYC, Intel Xeon).", "r²SCAN relaxation of one form of the boundary, with single points of it and of the perfect crystal, in our DFT code (182 atoms): 744 s on 32 vCPUs (AMD EPYC).", "r²SCAN single points of the bicrystal and the perfect crystal, in our DFT code, 3 runs (92 to 94 atoms): 1,030 to 5,702 s each on 16 vCPUs (Intel Xeon).", "search for the weakest cut, on the learned potential PET-MAD (92 atoms): 70 s on 16 vCPUs (Intel Xeon).", "r²SCAN relaxation and single point of the cleaved cell, in our DFT code, 2 runs (92 atoms): 952 to 1,030 s each on 32 vCPUs (AMD EPYC).", "PBEsol relaxation of the bulk, in our DFT code (1 atoms): 13 s on 16 vCPUs (AMD EPYC).", "PBEsol single points of the bicrystal and the perfect crystal, in our DFT code (92 atoms): 1,193 s on 16 vCPUs (Intel Xeon 6975P-C).", "PBEsol single point of the cleaved cell, in our DFT code (92 atoms): 688 s on 32 vCPUs (Intel Xeon).", "RPBE relaxation of the bulk, in our DFT code (1 atoms): 14 s on 16 vCPUs (AMD EPYC).", "RPBE single points of the bicrystal and the perfect crystal, in our DFT code (92 atoms): 1,690 s on 16 vCPUs (Intel Xeon).", "RPBE single point of the cleaved cell, in our DFT code (92 atoms): 707 s on 32 vCPUs (Intel Xeon).", "search for the perfect crystal's weakest flat cut, on the learned potential PET-MAD (52 atoms): 18 s on 8 vCPUs (AMD EPYC).", "r²SCAN relaxation and single point of the cleaved cell, in our DFT code (52 atoms): 1,779 s on 16 vCPUs (Intel Xeon)."]}